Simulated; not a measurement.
{"fragment": "CHOH", "formula": "CH2O", "face": "W(110)", "about": "Part of a network of reactions for the thermal atomic layer deposition of W on itself. The slab was cut from the crystal at rev-vdW-DF2's lattice (a = 3.172 Å), and is 6.7 Å thick, with its lowest 50% of atoms held. In rev-vdW-DF2's tests of this slab with Cl, CO and an adatom, a finer k-mesh than the energies' moved an energy of adsorption by up to 0.04 eV (2.1%), a wider cell (where the site was the same) by 0.010 eV (0.5%), and more held layers by 0.02 eV (0.8%), where the percentages are of those energies' mean size.", "method": "Plane-wave PAW DFT. rev-vdW-DF2 made the structures and vibrations, from starts that learned potentials proposed, and r²SCAN+rVV10, optB88-vdW and RPBE are single points on those structures. optB88-vdW is close kin to rev-vdW-DF2, so their agreement shows little, and RPBE has no dispersion, so it binds large fragments too weakly. A star marks what is adsorbed. Each fragment is alone in its cell on a clean face, where a film that grows is crowded and rough. Energies are electronic, with no zero-point energy unless they say so. The slab is W64, with its lowest 32 atoms held, in a cell of 1.14 nm² by 22.5 Å, with a dipole correction. Its k-mesh is 3×3 for structures and 3×3 for energies, which are extrapolated from a Gaussian smearing of 0.2 eV. Each energy had a search for lower electronic states. rev-vdW-DF2's also tested for a magnet, and the other methods have spin only where it found one. Free molecules and solids were relaxed in rev-vdW-DF2 too, in cells and meshes of their own, and each method has one cutoff for them and the slab. Atoms count as bonded within 1.22 times the sum of their covalent radii plus 0.1 Å, and hollows of different stacking aren't told apart. Wavenumbers are with the slab held still, so by the reduced mass the stretch of a bond to one of its atoms is too low, by up to about half where that atom is much the lighter.", "search": "The learned potential PET-MAD relaxed 40 starts, which were made by docking it at random sites. It then tried 16 changes to the lowest. Another learned potential relaxed 96 more starts. DFT relaxed 5 of the proposed structures.", "known_errors": ["Against 9 binding energies of H, O and small molecules on Ru, Rh and Ir, derived from measurements, the mean absolute error was 0.33 eV (29% of the mean size) in rev-vdW-DF2, 0.49 (43%) in r²SCAN+rVV10, 0.33 (29%) in optB88-vdW and 0.29 (25%) in RPBE. In rev-vdW-DF2, all of them were too strong. RPBE's error is mostly that of NH₃ and two alkanes, which it binds too weakly or not at all. In rev-vdW-DF2, 7 differences between them of over 0.2 eV (0.61 on average) were 25% off, and 100% had the right sign. So rev-vdW-DF2 missed our pass mark (0.2 eV and 25%, with differences under 50% off and 85% right in sign). Trends between faces are barely tested. No measured case had a halogen, a precursor or a large ligand, or was on Mo or a compound.", "A random 75 early fragments were searched again, about three times as hard and from another seed. In rev-vdW-DF2 that found a state over 0.1 eV lower (3% of a mean formation energy) in 6 of them, by at most 0.8 eV. The larger ones among them had had about 50 to 65 starts on PET-MAD, where later ones have 112."], "first_starts_that_became_something_else_on_PET-MAD": {"COH* + H*": 4}, "formation_energy_eV": {"reaction": "CH4(g) + H2O(g) → CHOH* + 2 H2(g)", "rev-vdW-DF2": 0.8, "r²SCAN+rVV10": 0.79, "optB88-vdW": 0.85, "RPBE": 1.57, "range": "0.78 eV, 78% of their mean size (0.06 eV without RPBE)", "signs": "agree"}, "in_rev-vdW-DF2": {"bonded": "C to 3 W; O to 1 W", "bonds_to_the_slab_Å": {"C1–W(s)": [2.12, 2.23, 2.43], "O3–W(s)": [2.21]}, "own_bonds_Å": {"C1–H2": 1.12, "C1–O3": 1.5, "O3–H4": 0.98}, "bader_charge_e": -0.83, "bader_charges_e": {"C1": -0.41, "H2": 0.05, "O3": -1.03, "H4": 0.56}, "work_function_eV": {"clean": 5.02, "with_it": 4.77}, "d_band_centre_of_the_bonded_atoms_when_clean_eV": 0.0, "largest_move_of_a_slab_atom_Å": 0.1, "wavenumbers_cm-1": "158 174 219 371 439 537 594 746 1064 1148 2720 3508", "poses_and_their_eV_above_it_on_the_structures_mesh": [["C to 3 W; O to 1 W", 0.0], ["C to 3 W; H to 1 W; O to 1 W", 0.04], ["C to 3 W; O to 1 W", 0.04]], "structure_Å": "C1 0.00 0.00 1.55; H2 -0.83 0.41 2.18; O3 1.24 0.54 2.20; H4 1.80 -0.22 2.47; W(s) 1.62 1.07 0.09; W(s) -0.18 -1.52 0.09; W(s) -1.15 1.12 0.01"}, "doubts": ["Some of these results are doubtful; see the notes after them."], "notes_on_the_results": {"doubts": ["In DFT 1 of its 5 starts didn't stay whole, and the lowest of those became CH* + OH*, so this minimum may be a high and short-lived one, whose energy is no guide to how strongly the face binds it."]}, "run_times": ["a search for a fragment's poses with the learned potential PET-MAD (68 atoms): 95 s on 16 vCPUs (AMD EPYC).", "relaxations with a learned potential, and not DFT (68 atoms): 8 s on one shared H100.", "rev-vdW-DF2 relaxation of a slab, 6 runs (64 to 68 atoms): 78 to 1,101 s each on 16 vCPUs (AMD EPYC, Intel Xeon).", "rev-vdW-DF2 single point on a slab, with a search for lower electronic states, 3 runs (64 to 68 atoms): 35 to 343 s each on 16 vCPUs (AMD EPYC, Intel Xeon).", "r²SCAN+rVV10 single point on a slab, with a search for lower electronic states, 2 runs (64 to 68 atoms): 196 to 305 s each on 16 vCPUs (Intel Xeon).", "optB88-vdW single point on a slab, with a search for lower electronic states, 2 runs (64 to 68 atoms): 75 to 92 s each on 16 vCPUs (AMD EPYC).", "RPBE single point on a slab, with a search for lower electronic states, 2 runs (64 to 68 atoms): 36 to 136 s each on 16 vCPUs (AMD EPYC, Intel Xeon).", "rev-vdW-DF2 force constants of an adsorbate by finite differences in the DFT code (68 atoms): 700 s on 16 vCPUs (AMD EPYC)."]}